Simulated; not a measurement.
{"formula": "Ba4Si3Br2", "space_group": "P2_1/c", "property": "relaxed structure and formation energy", "method": {"name": "r²SCAN+rVV10", "program": "dft", "known_error": "On compounds with a large volume per atom in our tests, it missed measured formation enthalpies by 0.06 eV per atom and volumes by 1.7% on average. Its competing phases and elements may have used any of our builds. Put on one zero, their energies agreed within 0.13 meV per atom in nine of ten, but about one magnetic run in fifty ended in another state."}, "notes": ["A learned potential took the relaxation's first steps, and DFT finished it. No distortion of lower symmetry was looked for, except any that an order of spins or orbitals brings, so the crystal may be unstable against one.", "The hull is built from a list of measured and predicted phases of these elements, in the same method. Most of those were relaxed by a learned potential and then loosely by DFT, which in a few left the potential's cell as it was.", "A label such as Ba1 counts that element's sites, in the structure's order.", "The formation energy is relative to bcc Ba, diamond Si and solid Br₂.", "Our list of phases has no other structure of this formula, so none was compared."], "caution": "Some of these results are doubtful; see the notes after them.", "values": {"formation_energy_eV_per_atom": -1.243, "energy_above_hull_meV_per_atom": 0, "cohesive_energy_eV_per_atom": 4.17, "band_gap_eV": 0.44, "gap_is_direct": false, "least_direct_gap_eV": 0.48, "density_g_per_cm3": 4.6, "volume_Å3_per_atom": 31.8, "magnetic_order": "none", "dimensions_of_bonding": 3, "is_polar": false, "nearest_neighbours_Å": {"Si–Si": 2.39, "Ba–Si": 3.23, "Ba–Br": 3.26}, "neighbours": {"Ba1": "8 Si at 3.31 to 3.67 Å and 4 Ba at 3.79 to 3.97 Å", "Ba2": "1 Br at 3.26 Å, 6 Si at 3.48 to 3.91 Å and 5 Ba at 3.79 to 4.06 Å [1 more Si at 4.08 Å]", "Ba3": "5 Br at 3.26 to 3.73 Å and 4 Si at 3.34 to 3.74 Å", "Ba4": "3 Si (1 at 3.23, 1 at 3.29 and 1 at 3.49 Å) and 5 Br at 3.29 to 3.58 Å", "Si1": "2 Si at 2.39 and 2.40 Å (62° apart) and 8 Ba at 3.37 to 3.73 Å", "Si2": "2 Si at 2.40 and 2.46 Å (59° apart) and 7 Ba at 3.29 to 3.74 Å", "Si3": "2 Si at 2.39 and 2.46 Å (59° apart) and 6 Ba (5 at 3.23 to 3.49 and 1 at 3.91 Å) [1 more Ba at 4.08 Å]", "Br1": "5 Ba at 3.26 to 3.33 Å", "Br2": "6 Ba at 3.29 to 3.73 Å [BrBa₆ trigonal prism]"}, "lowest_mixture_of_other_formulas": [{"formula": "BaSi", "space_group": "Cmcm", "share_of_atoms": 0.667, "formation_energy_eV_per_atom": -0.557, "structure_is_from": "the Materials Project"}, {"formula": "BaBr2", "space_group": "Pnma", "share_of_atoms": 0.333, "formation_energy_eV_per_atom": -2.556, "structure_is_from": "the Materials Project"}], "energy_above_that_mixture_meV_per_atom": -19}, "measured": ["Measured at an unlisted temperature: a = 15.040 Å, b = 8.845 Å, c = 8.802 Å and β = 101.93° (Wengert et al., Chemistry - A European Journal 7, 3209, 2001; COD 1536501). The relaxed volume is 0.1% smaller. In the measured cell, the relaxed fractional coordinates put every atom within 0.03 Å of its measured place.", "Measured: volume 31.82 Å³/atom (diffraction)."], "structure": {"cell": {"a": 15.03, "b": 8.83, "c": 8.817, "beta": 101.93}, "sites": [["Ba", "4e", 0.044, 0.2114, 0.0215], ["Ba", "4e", 0.1478, 0.558, 0.8734], ["Ba", "4e", 0.332, 0.6634, 0.2654], ["Ba", "4e", 0.3504, 0.1768, 0.1195], ["Si", "4e", 0.0884, 0.5631, 0.2409], ["Si", "4e", 0.1868, 0.5678, 0.4933], ["Si", "4e", 0.1999, 0.1321, 0.8042], ["Br", "4e", 0.3676, 0.9939, 0.4488], ["Br", "4e", 0.4925, 0.6394, 0.6335]], "relaxed_in": "r²SCAN+rVV10", "before_relaxation": {"source": "a measured one from the Crystallography Open Database", "space_group": "P2_1/c", "cell": {"a": 15.04, "b": 8.845, "c": 8.802, "beta": 101.93}, "sites": [["Ba", "4e", 0.0436, 0.2096, 0.0203], ["Ba", "4e", 0.1479, 0.5568, 0.8737], ["Ba", "4e", 0.3313, 0.6641, 0.2637], ["Ba", "4e", 0.3491, 0.1776, 0.1193], ["Si", "4e", 0.087, 0.5622, 0.2399], ["Si", "4e", 0.1868, 0.5693, 0.4924], ["Si", "4e", 0.1995, 0.1328, 0.8022], ["Br", "4e", 0.3669, 0.9934, 0.4477], ["Br", "4e", 0.4928, 0.64, 0.6339]]}}, "notes_on_the_results": {"notes": ["With a gap as narrow as this crystal's, r²SCAN+rVV10 can put the wrong valley lowest, as it does in Ge.", "Through its 1 Br, Ba2 shares corners with 4 Ba (Ba–Br–Ba 74 to 93°). Through their 5 Br, Ba3 and Ba4 each share a face with 1 Ba, edges with 6 Ba, and corners with 8 Ba (Ba–Br–Ba 74 to 167°). That count leaves out Si.", "The relaxed crystal is itself among the listed phases, one from the Materials Project, and the Materials Project or the COD lists a sample in its space group.", "No moments survive from a start with parallel spins.", "The band gap is indirect, from a point near k = (0.56, 0, −0.33) to a point near k = (0.17, 0.33, 0.42). At their nearest, the two edges' k-points lie 0.27 Å⁻¹ apart. The least direct gap lies at a point near k = (0.37, 0.06, 0.37). Here k is in the reciprocal axes of the conventional cell.", "In r²SCAN+rVV10, a gap as narrow as this crystal's is often half the real one, or less."]}, "run_times": {"relaxation_and_ground_state": ["The learned potential PET-MAD, first guess at the structure, which DFT may not use (36 atoms): 15 s on 4 vCPUs (Intel Xeon).", "r²SCAN+rVV10 single point, 2 runs (36 atoms): 18 s (36 k-points) and 24 s (12 k-points, spin-polarised) on 16 vCPUs (AMD EPYC).", "r²SCAN+rVV10 relaxation (36 atoms, 24 k-points, 6 steps): 28 s on 16 vCPUs (AMD EPYC).", "r²SCAN+rVV10 single point with band energies, 3 runs (36 atoms, 24 k-points): from 22 s (bands at 15 k-points) to 61 s (bands at 75 k-points) on 16 vCPUs (AMD EPYC), summing to 2.0 min.", "Together these used 52 vCPU-minutes."]}}